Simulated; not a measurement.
{"formula": "KCuGaF6", "space_group": "Pnma", "property": "altermagnetism and spin splitting", "method": {"name": "r²SCAN+U (U = 3 eV on Cu)", "program": "dft", "known_error": "Its classing of a given order agreed with a second analysis for all 137 antiferromagnets in our tests, so it is as sure as the calculated order and structure."}, "notes": ["The remaining notes are on the crystal's structure and ground state.", "A measured crystal that otherwise matches it is reported with a distortion to a lower symmetry, which the calculated one lacks.", "In our tests on five chlorides and bromides, the gap in r²SCAN with a U was up to 1.5 eV too narrow. We have tested no fluoride, whose gap may be several eV too narrow.", "r²SCAN+U can choose the wrong magnetic order, or give one to a crystal that really has none."], "caution": "Some of these results are doubtful; see the notes after them.", "values": {"is_altermagnet": false, "largest_spin_moment_within_a_sphere_μB": 0.81, "best_other_order_less_best_altermagnet_meV_per_magnetic_atom": 0.0}, "structure": {"cell": {"a": 6.703, "b": 7.288, "c": 9.821}, "sites": [["K", "4c", 0.0005, 0.25, 0.3856], ["Cu", "4c", 0.1787, 0.25, 0.7369], ["Ga", "4a", 0, 0, 0], ["F", "4c", 0.0834, 0.25, 0.0219], ["F", "4c", 0.4193, 0.25, 0.834], ["F", "8d", 0.1129, 0.5035, 0.8249], ["F", "8d", 0.2479, 0.5665, 0.0722]], "relaxed_in": "r²SCAN+U (U = 3 eV on Cu)", "starting_structure": "a measured one from the Crystallography Open Database"}, "ground_state": {"method": "r²SCAN+U", "program": "dft", "energy_above_hull_meV_per_atom": 0, "magnetic_order": "antiferromagnetic"}, "notes_on_the_results": {"notes": ["In the calculated order, spins are opposed in all of the Cu–Cu pairs at 3.36 Å. The real crystal's pattern can be another.", "It isn't an altermagnet, since an inversion takes one spin's atoms to the other's, which makes the two spins' bands the same at every k-point. Of the orders that were searched, the best altermagnet lies within 0.5 meV per Cu of it, which is too close to rank. That compares the best order of each sort on the structure and k-points of the search's rougher runs, and so leaves out what each gains by relaxing. The two oppose about the same shares of the near pairs of spins, so a list of orders by those shares may show them as one.", "The remaining notes are on the crystal's structure and ground state.", "The crystal's relaxation began in space group P2_1/c with 36 atoms in the primitive cell, and ended within 0.03 Å of the higher symmetry of space group Pnma."]}}